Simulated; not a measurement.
{"formula": "Ag3ZrBr2Cl6", "space_group": "C2/m", "property": "relaxed structure and formation energy", "method": {"name": "r²SCAN+rVV10", "program": "dft", "known_error": "On compounds with a large volume per atom in our tests, it missed measured formation enthalpies by 0.06 eV per atom and volumes by 1.7% on average. Its competing phases and elements may have used any of our builds. Put on one zero, their energies agreed within 0.13 meV per atom in nine of ten, but about one magnetic run in fifty ended in another state."}, "notes": ["A learned potential took the relaxation's first steps, and DFT finished it. No distortion of lower symmetry was looked for, except any that an order of spins or orbitals brings, so the crystal may be unstable against one.", "The hull is built from a list of measured and predicted phases of these elements, in the same method. Most of those were relaxed by a learned potential and then loosely by DFT, which in a few left the potential's cell as it was.", "In our tests the cohesive energies of 22 transition metals missed by 0.4 eV per atom on average, and a compound carries its elements' errors in proportion.", "The states at the Fermi level are averaged over about 0.1 eV.", "A label such as Ag1 counts that element's sites, in the structure's order.", "Our list of phases has no other structure of this formula, so none was compared.", "This is the lowest state found from seven collinear starts."], "caution": "Some of these results are doubtful; see the notes after them.", "structure": {"cell": {"a": 13.622, "b": 7.475, "c": 5.911, "beta": 93.26}, "sites": [["Ag", "2a", 0, 0, 0], ["Ag", "4f", 0.25, 0.25, 0.5], ["Zr", "2d", 0, 0.5, 0.5], ["Br", "4i", 0.1738, 0, 0.2268], ["Cl", "4i", 0.3629, 0, 0.7543], ["Cl", "8j", 0.0822, 0.2611, 0.7359]], "relaxed_in": "r²SCAN+rVV10", "before_relaxation": {"source": "a calculated one from the Alexandria database", "space_group": "C2/m", "cell": {"a": 14.057, "b": 7.727, "c": 6.122, "beta": 96.43}, "sites": [["Ag", "2a", 0, 0, 0], ["Ag", "4f", 0.25, 0.25, 0.5], ["Zr", "2d", 0, 0.5, 0.5], ["Br", "4i", 0.171, 0, 0.2426], ["Cl", "4i", 0.3602, 0, 0.7242], ["Cl", "8j", 0.0784, 0.2698, 0.7427]]}}, "values": {"formation_energy_eV_per_atom": -1.184, "energy_above_hull_meV_per_atom": 27, "cohesive_energy_eV_per_atom": 3.38, "band_gap_eV": 0.0, "states_at_fermi_level_per_eV_per_atom": 0.56, "unenhanced_sommerfeld_coefficient_mJ_per_K2_per_mol_of_atoms": 1.33, "density_g_per_cm3": 4.35, "volume_Å3_per_atom": 25.04, "magnetic_order": "none", "dimensions_of_bonding": 3, "is_polar": false, "nearest_neighbours_Å": {"Zr–Cl": 2.46, "Ag–Br": 2.64}, "neighbours": {"Ag1": "2 Br at 2.65 Å and 4 Cl at 2.77 Å [AgBr₂Cl₄ octahedron, angles 85 to 95°]", "Ag2": "2 Br at 2.64 Å and 4 Cl (2 at 2.75 and 2 at 2.80 Å) [AgBr₂Cl₄ octahedron, angles 79 to 101°]", "Zr": "6 Cl (2 at 2.46 and 4 at 2.49 Å) [ZrCl₆ octahedron]", "Br": "3 Ag (2 at 2.64 and 1 at 2.65 Å)", "Cl1": "1 Zr at 2.46 Å and 2 Ag at 2.80 Å", "Cl2": "1 Zr at 2.49 Å and 2 Ag at 2.75 and 2.77 Å"}, "shortest_distances_of_other_pairs_Å": {"Ag–Ag": 3.74, "Ag–Zr": 3.88}, "lowest_mixture_of_other_formulas": [{"formula": "Ag3Br2Cl2", "space_group": "P-1", "share_of_atoms": 0.583, "formation_energy_eV_per_atom": -0.531, "structure_is_from": "OQMD"}, {"formula": "ZrCl4", "space_group": "P2/c", "share_of_atoms": 0.417, "formation_energy_eV_per_atom": -2.161, "structure_is_from": "the Materials Project"}], "energy_above_that_mixture_meV_per_atom": 27}, "notes_on_the_results": {"notes": ["Through its 2 Br and 4 Cl, Ag1 shares corners with 8 Ag (Ag–Br/Cl–Ag 128 to 130°) and 4 Zr. Through its 2 Br and 4 Cl, Ag2 shares edges with 2 Ag and 2 Zr, and corners with 4 Ag (Ag–Br/Cl–Ag 128 to 130°). Through its 6 Cl, Zr shares edges with 4 Ag, and corners with 4 Ag.", "The formation energy is relative to fcc Ag, ω-Zr (lower in r²SCAN+rVV10 than its usual form), solid Br₂ and Cl₂ molecules.", "Its Fermi level lies about 0.2 eV below a gap of about 2.1 eV, with 1 hole between them for every 12 atoms.", "By the formula's charges, there are holes on its Ag or its anions, which r²SCAN+rVV10 may spread too far. So the real crystal may have moments or a gap, as most other salts with such holes do in our calculations."]}, "run_times": {"relaxation_and_ground_state": ["The learned potential PET-MAD, first guess at the structure, which DFT may not use (12 atoms): 14 s on 4 vCPUs (AMD EPYC).", "r²SCAN+rVV10 single point, 2 runs (12 atoms): 17 s (72 k-points, light settings) and 20 s (30 k-points, spin-polarised) on 4 vCPUs (Intel Xeon).", "r²SCAN+rVV10 single point, 10 runs (12 atoms): from 7 s (72 k-points, spin-polarised, light settings) to 40 s (336 k-points, spin-polarised) on 16 vCPUs, summing to 2.7 min.", "r²SCAN+rVV10 relaxation (12 atoms, 147 k-points, 7 steps): 17 s on 16 vCPUs (AMD EPYC).", "r²SCAN+rVV10 single point with band energies (12 atoms, 160 k-points, bands at 229 k-points): 70 s on 16 vCPUs (Intel Xeon).", "Together these used 70 vCPU-minutes."]}}